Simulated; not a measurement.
{"formula": "Zn2NiSeO6", "space_group": "C2/c", "property": "lattice thermal conductivity", "of": {"temperature_K": 600}, "method": {"name": "the phonons' Boltzmann equation with three-phonon, four-phonon and isotope scattering but none by spins, and wave-like tunnelling between branches, on forces from r²SCAN+U", "program": "The DFT code, phono3py 4.13 and FourPhonon 1.3, with our own scripts for the force constants", "known_error": "In our test of r²SCAN near 300 K on 44 crystals that are bonded in three dimensions, it lay typically 13% above single crystals' measured values and 50% above polycrystals', and one in ten was off by a factor of 2. None of those was a metal or a magnet, or held hydrogen."}, "notes": ["The crystal is taken as perfectly ordered, and any mixing of its elements on one kind of site, as in a solid solution, would usually lower the conductivity, and greatly if their masses differ widely.", "The conductivity is a mean over directions, for the perfect lattice as it is at 0 K, whether or not that survives to this temperature.", "The force constants were fitted to the forces in 70 randomly displaced supercells, with Born charges found by perturbation theory with PBEsol+U, on the crystal as relaxed in that, with a U of 6.2 eV on Ni.", "The forces are those of the ferromagnetic state that was calculated, at 0 K. Heat that the spins carry is left out, and so is their scattering of phonons. That scattering would lower the lattice's part, above all where the spins are disordered. In our test at 300 K, MnF₂, MnO and MnTe, and NiO and Fe₂O₃ with a U, came out at 0.7 to 1.4 times their measured conductivities, but Cr₂O₃ at 3.4 times.", "The strongest bonds set the cubic forces' share, which says little of a loosely held atom.", "The carriers' medians are weighted by the heat that each mode carries, and that of the free path needn't be the product of the other two. These medians follow whichever modes still carry the heat, so more scattering can raise them.", "Branches are counted from the lowest at each wavevector.", "The phonons' mesh has 350 wavevectors, and a listed mode's share of the heat is that of all its equivalent wavevectors together. The modes nearest Γ also stand for the longer waves that the mesh misses, so their shares, and those of the lowest frequencies, depend on the mesh.", "Tunnelling between branches is in the conductivity, and is left out of the shares of the heat and of the medians.", "The heat capacity and the diffusivity too are the vibrations' alone.", "Wavevectors q are in the reciprocal axes of the conventional cell.", "The remaining notes are on the crystal's structure and ground state.", "In our tests on oxides of divalent Mn or Ni, the gap in r²SCAN with a U was mostly too narrow, by up to 1.8 eV.", "r²SCAN+U can choose the wrong magnetic order, or give one to a crystal that really has none."], "caution": "The crystal's structure or ground state is in some doubt; see the notes after the results.", "values": {"conductivity_W_per_m_K": 5.4, "conductivity_by_axis_W_per_m_K": {"a": 4.3, "b": 5.7, "c": 6.2}, "isotopically_pure_conductivity_W_per_m_K": 5.4, "conductivity_in_100_nm_grains_W_per_m_K": 3.5, "conductivity_by_axis_within_one_100_nm_grain_W_per_m_K": {"a": 2.6, "b": 3.6, "c": 4.3}, "frequency_below_which_heat_is_carried_in_100_nm_grains_cm-1": {"50%": 68, "90%": 171}, "percent_of_heat_by_the_lowest_three_branches_in_100_nm_grains": 78, "lattice_thermal_diffusivity_mm2_per_s": 1.5, "isochoric_heat_capacity_MJ_per_m3_K": 3.62, "heat_carriers": {"median_free_path_nm": 53, "median_speed_km_per_s": 3.4, "median_lifetime_ps": 12, "percent_of_heat_capacity_that_carries_half_the_heat": 0.35}, "frequency_below_which_heat_is_carried_cm-1": {"50%": 57, "90%": 125}, "percent_of_heat_by_frequency_cm-1": {"0 to 40": 26, "40 to 60": 26, "60 to 80": 22, "80 to 100": 11, "100 to 120": 4, "120 to 140": 2, "140 to 160": 2, "160 to 180": 1, "180 to 200": 1, "over 200": 5}, "percent_of_heat_by_branch": {"1": 30, "2": 33, "3": 23, "4": 3, "5": 1, "6": 1, "7 to 60": 10}, "modes_that_carry_the_most_heat": [{"branch": 3, "at": "q = (1/5, 0, 0)", "equivalent_wavevectors": 2, "frequency_cm-1": 46, "speed_km_per_s": 6.3, "lifetime_ps": 27, "percent_of_heat": 3.8}, {"branch": 3, "at": "q = (0, 1/5, 0)", "equivalent_wavevectors": 2, "frequency_cm-1": 54, "speed_km_per_s": 6.9, "lifetime_ps": 19, "percent_of_heat": 3.7}, {"branch": 2, "at": "q = (0, 1/5, 0)", "equivalent_wavevectors": 2, "frequency_cm-1": 30, "speed_km_per_s": 3.9, "lifetime_ps": 57, "percent_of_heat": 3.4}, {"branch": 1, "at": "q = (1/5, 1/5, 0)", "equivalent_wavevectors": 4, "frequency_cm-1": 34, "speed_km_per_s": 3.8, "lifetime_ps": 33, "percent_of_heat": 3.2}, {"branch": 2, "at": "q = (1/5, 1/5, 0)", "equivalent_wavevectors": 4, "frequency_cm-1": 38, "speed_km_per_s": 3.7, "lifetime_ps": 33, "percent_of_heat": 3.1}, {"branch": 3, "at": "q = (1/5, 1/5, 0)", "equivalent_wavevectors": 4, "frequency_cm-1": 63, "speed_km_per_s": 5.9, "lifetime_ps": 13, "percent_of_heat": 3.1}, {"branch": 3, "at": "q = (0, 0, 1/7)", "equivalent_wavevectors": 2, "frequency_cm-1": 67, "speed_km_per_s": 6.6, "lifetime_ps": 12, "percent_of_heat": 2.6}, {"branch": 2, "at": "q = (0, 0, 1/7)", "equivalent_wavevectors": 2, "frequency_cm-1": 36, "speed_km_per_s": 3.8, "lifetime_ps": 33, "percent_of_heat": 2.5}], "heat_capacity_weighted_anharmonic_linewidth_percent_of_frequency": 3.6, "cubic_forces_at_classical_thermal_displacements_percent_of_harmonic": 20, "four_phonon_percent_of_heat_carrying_phonons_scattering": 10, "tunnelling_percent_of_conductivity": 10}, "structure": {"cell": {"a": 9.399, "b": 8.744, "c": 5.152, "beta": 96.38}, "sites": [["Zn", "8f", 0.1832, 0.0987, 0.2902], ["Ni", "4e", 0, 0.4155, 0.25], ["Se", "4e", 0, 0.76, 0.25], ["O", "8f", 0.1024, 0.2556, 0.061], ["O", "8f", 0.1089, 0.3994, 0.6245], ["O", "8f", 0.1202, 0.1017, 0.6419]], "relaxed_in": "r²SCAN+U (U = 2.4 eV on Ni)", "starting_structure": "a calculated one from the Alexandria database"}, "ground_state": {"method": "r²SCAN+U", "program": "dft", "energy_above_hull_meV_per_atom": 35, "magnetic_order": "ferromagnetic", "kind_of_order_is_decided_in_this_method": false}, "notes_on_the_results": {"notes": ["The conductivity would be 10% higher without four-phonon scattering, and unchanged in the relaxation-time approximation.", "Our own correction for the longest sound waves, which phono3py's mesh samples poorly, gives 18% of the conductivity.", "The grains' walls are taken to scatter every phonon. The conductivity in grains includes 0.54 W/(m K) of tunnelling, which was calculated again with the walls' scattering added to the modes' widths. The values by axis within one grain include tunnelling.", "Tunnelling isn't calculated again for the mean values without four-phonon scattering and with one isotope of each element, but is held at 0.53 W/(m K).", "By the fitted force constants, the lowest optical mode at Γ is 97 cm⁻¹, with 71% of its kinetic energy on Zn, 15% on Se and 11% on O; and the lowest mode of the waves that double the cell, at the zone-boundary point q = (1, 0, 0), is 59 cm⁻¹, moving the atoms mostly along b, with 33% of its kinetic energy on Zn, 25% on O, 24% on Se and 18% on Ni. A mode can be low because its atoms are heavy, so these shares needn't show which atom is held most loosely.", "A separate calculation of its harmonic spectrum, by frozen waves, found no imaginary mode at its own wavevectors.", "The remaining notes are on the crystal's structure and ground state.", "The magnetic order is undecided, since the lowest states are too close to rank with confidence.", "The gap depends on the order: in r²SCAN+U and on the same k-points, another state, with opposed spins and no net moment, has a gap that is 0.14 eV wider."]}, "run_times": {"this_property": ["Drawing of randomly displaced supercells: 2 s on 4 vCPUs (AMD EPYC).", "r²SCAN+U single point (100 atoms, 2×2×2 k-mesh, spin-polarised): 5 s on one H100 GPU.", "r²SCAN+U single point, 57 runs (spin-polarised): from 45 s (60 atoms, 2×2×2 k-mesh) to 17 min (100 atoms, 2×2×2 k-mesh) on 4 vCPUs, summing to 2.8 h.", "r²SCAN+U single point, 16 runs (spin-polarised): from 18 s (60 atoms, 2×2×2 k-mesh) to 50 s (100 atoms, 4 k-points) on 16 vCPUs, summing to 9.7 min.", "PBEsol+U single point, 2 runs (20 atoms, spin-polarised): 9 s (48 k-points) and 27 s (196 k-points) on 4 vCPUs.", "PBEsol+U relaxation, 2 runs (20 atoms, spin-polarised): 16 s (90 k-points, 2 steps) and 21 s (48 k-points, 6 steps) on 4 vCPUs.", "PBEsol+U single point with band energies, 2 runs (20 atoms, 196 k-points, spin-polarised): 25 s (bands at 10 k-points) and 75 s (bands at 80 k-points) on 4 vCPUs.", "PBEsol+U DFPT permittivity and Born charges with their ground state (20 atoms, 108 k-points, 800-point k-mesh for the field's response in a reduced basis, spin-polarised): 8.4 min on one H100 GPU.", "phono3py and FourPhonon, phonon Boltzmann transport with three-phonon scattering and randomly sampled four-phonon processes, after a fit of force constants to given forces (20 atoms, 350 three-phonon q-points): 7.2 min on 16 vCPUs (AMD EPYC).", "Together these used 16 vCPU-hours and 8.5 min of an H100."]}}